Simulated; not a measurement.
{"material": "amorphous SiO₂/largely crystalline HfO₂ with an oxide layer of 75% Th and 25% Ge", "family": "dipole layers between amorphous silica and largely crystalline hafnia", "design": {"dopant": "Ge", "codopant": "Th", "share": 75}, "added_cations_1e14_per_cm2": {"Ge": 1.81, "Th": 5.44}, "method": "Learned potentials made this structure. NEP89 quenched the two films, and PET-MAD relaxed them, and then, with every mass set to 25 u, melted the middle of the stack at 5000 K, held it at 3200 K for 4.5 ps, cooled it to 1400 K in 9 ps and then to 100 K, and relaxed it. r²SCAN at 500 eV (PAW, Γ point, dipole correction) then relaxed it for up to 12 steps, towards 0.12 eV/Å. Atoms tagged 0 stayed where the potentials put them, and those tagged 2 moved as one body. The undoped stacks' and crystalline oxides' values were calculated beforehand in the DFT code, with the same PAW files. A threshold shift is the vacuum step of a blank, which is the same stack with a layer of HfO₂, less this stack's.", "check_against_measurements": "This method missed its check: for six elements, differences between mean shifts were 0.32 V off, where 0.25 was allowed and predicting no change gives 0.44. That supports a large change's direction, and not its size. The other quantities are unchecked. No measured shift was compared for Ge. No measured shift was compared for Th.", "limits": "There is no silicon channel, gate metal or fixed charge, and the layer was put at the interface by hand. The potentials have no explicit long-range electrostatics. PET-MAD's energies favour large dipoles more than r²SCAN's do, so it probably exaggerates differences between layers. The slab's free faces can set its gap. The melt's height is fixed by an assumed volume for each oxide, which the added thickness mostly repeats.", "note": "This is one small glass. Its step scatters from glass to glass by 0.6 to 1.2 V, depending on the layer, so only the mean of many is a prediction. A state's shares are as the DFT code divides it among the atoms, and another division would give other shares.", "zero_of_the_shifts": "The blank only adds HfO₂ to HfO₂, which should shift nothing, yet its vacuum step lies 0.26 ± 0.05 V from that of the stack with no layer, for an unknown cause. So the zero of these shifts is unsure by about that much, and those from the blank were mostly more negative than the measured ones.", "threshold_shift_of_all_cells_V": {"mean": -0.305, "standard_error": 0.062, "cells": 126, "mean_from_the_stack_with_no_layer": -0.036}, "r2SCAN": {"vacuum_step_hafnia_less_silica_eV": -0.873, "slab_gap_eV": 3.998, "highest_filled_state_shares": {"Si": 0.0, "O": 0.95, "Hf": 0.05, "Th": 0.0, "Ge": 0.0}, "lowest_empty_state_shares": {"Si": 0.04, "O": 0.42, "Hf": 0.03, "Th": 0.51, "Ge": 0.0}, "threshold_shift_V": -0.98, "largest_force_left_eV_per_angstrom": 0.056, "dopants": {"Ge": {"effective_coordination_number": 3.97, "oxygen_bond_angstrom": 1.742, "share_of_its_oxygens_on_Si": 0.5, "share_of_its_oxygens_on_Hf": 0.25}, "Th": {"effective_coordination_number": 5.24, "oxygen_bond_angstrom": 2.299, "share_of_its_oxygens_on_Si": 0.5, "share_of_its_oxygens_on_Hf": 0.57}}, "Si_O_Si_bridges": 37, "oxygens_on_one_Si": 22, "O_O_bonds": 0}, "structure_from_the_learned_potentials": {"cell_angstrom": [10.5, 10.5, 30.0], "elements": "Si Si Si O O O O O Si O O O O O O O O O Si O Si O O O Si O O O O O Si O Si O O Si Si O Si Si Si O O O Si O O O Si O O Si O Si Si O O O O O O O O Si O O O Si Si O Si Si Hf O O Hf Hf O Hf O O O O O O Hf O Hf O Hf Hf O O Hf Hf O O O O Hf O O Hf O O O O Hf Hf Hf O Hf O O O O O Hf O O O O O Hf O Hf Hf O Hf O O O Hf O Hf O O O O O Hf O O O O Th Th O Th O Th O Ge O Th O O O O O Th Ge O O O O O O", "tags": "101000110010010110110100101010110101100011110110011011010001100101011000122122212221121222221212122211121121112211112121112121221111222221211121111111111111111111111111", "positions_angstrom": [[6.285, 9.354, 10.714], [5.356, 6.507, 6.033], [5.593, 1.499, 9.289], [4.18, 5.397, 5.872], [1.628, 4.806, 5.8], [1.114, 8.47, 7.967], [4.848, 2.147, 10.513], [5.231, 3.944, 12.315], [8.049, 5.33, 6.245], [6.78, 2.412, 8.698], [1.265, 1.033, 10.612], [6.089, 2.103, 6.181], [2.906, 4.525, 8.096], [7.483, 1.152, 15.756], [0.042, 10.028, 6.168], [9.382, 5.402, 16.487], [4.584, 6.545, 12.115], [6.75, 5.894, 5.44], [3.152, 5.533, 9.317], [7.92, 9.456, 11.196], [1.043, 8.726, 6.375], [5.69, 8.11, 9.832], [2.514, 9.02, 5.816], [9.442, 9.755, 8.501], [0.19, 1.811, 9.669], [4.476, 9.098, 7.719], [5.449, 9.442, 12.054], [7.927, 3.803, 6.753], [2.034, 10.152, 12.775], [8.487, 1.21, 6.95], [8.315, 5.275, 11.332], [0.517, 3.353, 9.89], [0.017, 8.71, 9.125], [7.637, 1.231, 12.515], [3.513, 2.834, 6.159], [0.806, 0.071, 17.14], [8.593, 0.482, 11.5], [0.571, 7.324, 5.714], [4.574, 1.642, 6.532], [4.758, 7.742, 8.553], [4.218, 2.726, 11.843], [9.217, 1.344, 10.266], [6.263, 0.115, 9.716], [4.3, 1.622, 13.004], [0.358, 5.767, 6.153], [8.967, 5.032, 9.86], [0.756, 9.042, 10.557], [5.62, 6.753, 7.616], [9.351, 6.058, 8.679], [1.95, 5.591, 10.401], [6.807, 5.755, 11.052], [4.083, 9.208, 6.138], [4.523, 5.018, 10.015], [1.577, 6.481, 15.104], [9.804, 0.37, 7.372], [9.651, 7.419, 9.461], [4.896, 7.964, 5.414], [0.142, 5.61, 7.774], [4.504, 1.344, 8.137], [7.541, 8.98, 14.736], [5.227, 7.521, 14.85], [0.369, 1.413, 8.077], [4.37, 0.25, 5.714], [5.306, 5.347, 11.408], [9.456, 5.36, 5.418], [2.562, 6.938, 16.386], [3.315, 7.041, 8.719], [0.975, 10.292, 11.585], [6.818, 7.608, 15.201], [8.207, 6.273, 7.565], [3.06, 4.377, 6.473], [7.349, 2.369, 7.162], [4.139, 3.444, 16.98], [9.818, 5.126, 24.53], [6.322, 7.933, 24.585], [8.234, 10.462, 20.418], [1.072, 9.084, 24.154], [9.82, 10.376, 24.531], [8.069, 3.834, 24.159], [9.127, 6.483, 12.151], [1.07, 7.615, 22.764], [1.068, 5.09, 22.572], [2.819, 5.127, 24.526], [0.459, 3.688, 19.436], [6.141, 2.903, 17.463], [2.82, 1.251, 23.056], [9.701, 9.005, 20.218], [8.072, 9.084, 24.159], [6.317, 2.684, 24.586], [6.319, 1.248, 23.061], [1.07, 3.835, 24.154], [8.068, 2.363, 22.772], [8.088, 5.833, 18.918], [2.821, 6.501, 23.056], [8.125, 7.065, 20.344], [4.578, 10.34, 22.573], [7.102, 8.798, 19.998], [2.821, 7.937, 24.581], [4.575, 5.091, 22.574], [4.57, 3.834, 24.156], [4.499, 5.244, 18.319], [2.115, 3.376, 17.408], [2.16, 7.721, 18.411], [8.071, 7.614, 22.77], [3.849, 9.795, 14.822], [2.831, 3.952, 20.524], [8.069, 5.087, 22.576], [4.604, 6.677, 16.72], [0.36, 4.389, 17.432], [2.975, 0.886, 14.504], [4.573, 7.615, 22.768], [9.818, 1.248, 23.058], [5.847, 3.546, 20.254], [2.479, 1.076, 20.876], [1.148, 4.955, 15.494], [6.154, 6.517, 20.907], [8.069, 10.338, 22.576], [5.866, 1.83, 19.211], [6.319, 5.125, 24.533], [9.866, 1.051, 20.947], [2.359, 8.92, 20.01], [3.972, 2.304, 18.663], [1.068, 10.34, 22.572], [2.145, 2.429, 19.403], [9.823, 7.936, 24.582], [0.89, 10.188, 20.506], [4.574, 9.084, 24.156], [1.068, 2.363, 22.765], [1.157, 5.276, 20.503], [5.017, 0.004, 18.895], [6.437, 0.861, 20.953], [9.938, 6.348, 20.975], [6.321, 6.498, 23.06], [4.571, 2.365, 22.766], [9.819, 6.499, 23.057], [6.32, 10.374, 24.535], [2.821, 10.377, 24.524], [1.044, 6.052, 18.556], [2.818, 2.687, 24.58], [1.047, 0.763, 18.63], [4.638, 5.037, 20.392], [7.825, 1.046, 18.682], [9.82, 2.686, 24.583], [0.533, 4.345, 12.668], [2.854, 6.428, 20.833], [9.126, 8.291, 13.422], [4.81, 9.082, 20.325], [2.471, 6.716, 13.819], [6.466, 2.194, 14.176], [4.156, 7.855, 18.349], [9.474, 4.853, 14.148], [9.336, 2.934, 17.186], [8.568, 1.348, 17.086], [4.229, 2.134, 15.481], [3.827, 8.308, 13.11], [9.714, 0.059, 16.849], [8.307, 4.039, 12.342], [7.8, 6.57, 14.409], [2.715, 3.183, 11.675], [6.657, 7.132, 16.77], [7.372, 4.793, 17.134], [1.356, 4.159, 11.206], [7.635, 3.809, 15.0], [5.05, 4.905, 15.897], [1.56, 0.8, 15.918], [0.144, 7.254, 14.703], [9.967, 10.421, 12.324], [1.218, 9.037, 17.36]]}, "structure_after_r2SCAN": {"cell_angstrom": [10.5, 10.5, 30.0], "elements": "Si Si Si O O O O O Si O O O O O O O O O Si O Si O O O Si O O O O O Si O Si O O Si Si O Si Si Si O O O Si O O O Si O O Si O Si Si O O O O O O O O Si O O O Si Si O Si Si Hf O O Hf Hf O Hf O O O O O O Hf O Hf O Hf Hf O O Hf Hf O O O O Hf O O Hf O O O O Hf Hf Hf O Hf O O O O O Hf O O O O O Hf O Hf Hf O Hf O O O Hf O Hf O O O O O Hf O O O O Th Th O Th O Th O Ge O Th O O O O O Th Ge O O O O O O", "tags": "101000110010010110110100101010110101100011110110011011010001100101011000122122212221121222221212122211121121112211112121112121221111222221211121111111111111111111111111", "positions_angstrom": [[6.217, 9.363, 10.753], [5.356, 6.507, 6.033], [5.568, 1.537, 9.308], [4.18, 5.397, 5.872], [1.628, 4.806, 5.8], [1.114, 8.47, 7.967], [4.806, 2.205, 10.517], [5.103, 3.943, 12.361], [8.049, 5.33, 6.245], [6.78, 2.412, 8.698], [1.206, 1.04, 10.64], [6.089, 2.103, 6.181], [2.906, 4.525, 8.096], [7.202, 1.12, 15.808], [0.042, 10.028, 6.168], [9.189, 5.328, 16.496], [4.612, 6.576, 12.175], [6.75, 5.894, 5.44], [3.079, 5.547, 9.318], [7.859, 9.446, 11.194], [1.043, 8.726, 6.375], [5.66, 8.124, 9.844], [2.514, 9.02, 5.816], [9.442, 9.755, 8.501], [0.144, 1.809, 9.671], [4.476, 9.098, 7.719], [5.386, 9.422, 12.099], [7.927, 3.803, 6.753], [1.957, 10.127, 12.792], [8.487, 1.21, 6.95], [8.219, 5.25, 11.299], [0.438, 3.356, 9.865], [0.017, 8.71, 9.125], [7.585, 1.184, 12.553], [3.513, 2.834, 6.159], [0.569, 0.071, 17.098], [8.533, 0.474, 11.506], [0.571, 7.324, 5.714], [4.574, 1.642, 6.532], [4.758, 7.742, 8.553], [4.087, 2.743, 11.828], [9.165, 1.326, 10.266], [6.192, 0.148, 9.787], [4.116, 1.621, 12.979], [0.358, 5.767, 6.153], [8.947, 5.04, 9.859], [0.756, 9.041, 10.55], [5.62, 6.753, 7.616], [9.351, 6.058, 8.679], [1.823, 5.632, 10.337], [6.711, 5.666, 10.954], [4.083, 9.208, 6.138], [4.397, 5.019, 10.08], [1.416, 6.394, 15.034], [9.804, 0.37, 7.372], [9.651, 7.42, 9.459], [4.896, 7.964, 5.414], [0.142, 5.61, 7.774], [4.504, 1.344, 8.137], [7.366, 8.93, 14.857], [5.045, 7.486, 14.927], [0.369, 1.413, 8.077], [4.37, 0.25, 5.714], [5.225, 5.333, 11.439], [9.456, 5.36, 5.418], [2.373, 6.86, 16.33], [3.315, 7.041, 8.719], [0.913, 10.284, 11.592], [6.634, 7.55, 15.282], [8.207, 6.273, 7.565], [3.06, 4.377, 6.473], [7.349, 2.369, 7.162], [3.938, 3.358, 17.038], [9.545, 4.962, 24.586], [6.048, 7.769, 24.642], [7.934, 10.317, 20.472], [0.798, 8.92, 24.211], [9.547, 10.212, 24.587], [7.796, 3.669, 24.215], [8.939, 6.485, 12.158], [0.797, 7.45, 22.82], [0.795, 4.925, 22.628], [2.545, 4.962, 24.582], [0.22, 3.637, 19.455], [5.909, 2.817, 17.569], [2.547, 1.086, 23.112], [9.421, 8.886, 20.241], [7.799, 8.919, 24.215], [6.044, 2.519, 24.642], [6.046, 1.083, 23.117], [0.796, 3.67, 24.21], [7.794, 2.198, 22.829], [7.847, 5.72, 18.978], [2.547, 6.336, 23.112], [7.857, 6.938, 20.407], [4.305, 10.175, 22.629], [6.792, 8.656, 20.086], [2.548, 7.772, 24.637], [4.302, 4.926, 22.63], [4.297, 3.67, 24.212], [4.317, 5.137, 18.367], [1.901, 3.338, 17.436], [1.858, 7.697, 18.284], [7.797, 7.449, 22.826], [3.709, 9.802, 14.864], [2.563, 3.854, 20.548], [7.796, 4.922, 22.632], [4.406, 6.582, 16.773], [0.154, 4.335, 17.473], [2.812, 0.871, 14.526], [4.299, 7.45, 22.824], [9.544, 1.084, 23.115], [5.514, 3.36, 20.354], [2.177, 0.962, 20.91], [0.946, 4.889, 15.455], [5.878, 6.361, 20.962], [7.796, 10.173, 22.632], [5.577, 1.677, 19.272], [6.046, 4.96, 24.589], [9.574, 0.912, 20.994], [2.005, 8.783, 19.949], [3.696, 2.16, 18.676], [0.795, 10.175, 22.628], [1.889, 2.334, 19.432], [9.55, 7.771, 24.638], [0.601, 10.088, 20.542], [4.3, 8.92, 24.213], [0.794, 2.199, 22.821], [0.913, 5.211, 20.545], [4.691, -0.136, 19.006], [6.171, 0.733, 21.013], [9.674, 6.22, 21.031], [6.048, 6.333, 23.116], [4.297, 2.2, 22.823], [9.546, 6.334, 23.114], [6.047, 10.21, 24.591], [2.548, 10.212, 24.581], [0.828, 5.999, 18.579], [2.545, 2.522, 24.636], [0.792, 0.674, 18.627], [4.377, 4.894, 20.45], [7.544, 0.888, 18.716], [9.547, 2.521, 24.64], [0.406, 4.413, 12.628], [2.625, 6.318, 20.938], [8.912, 8.28, 13.458], [4.476, 8.89, 20.385], [2.328, 6.656, 13.761], [6.266, 2.157, 14.173], [3.856, 7.733, 18.371], [9.3, 4.825, 14.139], [9.053, 2.878, 17.288], [8.284, 1.292, 17.142], [4.078, 2.106, 15.482], [3.73, 8.279, 13.172], [9.479, 0.073, 16.801], [8.201, 4.01, 12.304], [7.592, 6.543, 14.42], [2.607, 3.233, 11.61], [6.466, 7.03, 16.831], [7.183, 4.675, 17.16], [1.238, 4.21, 11.176], [7.478, 3.746, 15.0], [4.849, 4.82, 15.943], [1.343, 0.83, 15.895], [-0.017, 7.176, 14.645], [9.908, 10.402, 12.316], [0.982, 9.021, 17.19]]}, "run_times": ["melt and quench of 2 cells with the learned potential PET-MAD, 64 runs (168 atoms): 3,576 to 6,918 s each on 4 vCPUs (AMD EPYC, Intel Xeon).", "r²SCAN relaxation, 127 runs (168 atoms): 183 to 1,219 s each on 16 vCPUs (AMD EPYC, Intel Xeon).", "HSE06 single point, 4 runs (168 atoms): 518 to 1,259 s each on 16 vCPUs (AMD EPYC, Intel Xeon)."]}